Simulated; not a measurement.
{"formula": "GaV4S8", "space_group": "F-43m", "property": "the elastic constants, and the bulk, shear and Young's moduli", "method": {"name": "small strains, starting from the crystal as relaxed in OFR2", "program": "VASP 6.6.1", "run_in": "OFR2", "as_run": ["VASP strained the relaxed crystal, in OFR2."], "in_general": "The cell is strained slightly along each independent direction, its atoms are relaxed, and the elastic constants are read from the stresses, in the ground state's own method and magnetic order. The moduli are Hill's means for a dense polycrystal at 0 K. They say how a perfect crystal gives at first, and nothing of when it yields or breaks. Our DFT code, VASP or ABINIT gives the forces and stresses, and our own scripts fit the constants to them. Outside our DFT code they also relax the atoms, and they correct VASP's stress for its cutoff.", "caveats": ["The ground state's runs didn't search the filling of the open d or f shell, so a state of lower energy, perhaps with a gap, may have been missed."]}, "notes": ["VASP strained the relaxed crystal, in OFR2."], "values": {"bulk_modulus_in_GPa": null, "shear_modulus_in_GPa": null, "Young's_modulus_in_GPa": null}, "structure": {"cell": {"a": 9.581}, "sites": [["Ga", "4a", 0, 0, 0], ["V", "16e", 0.3964, 0.3964, 0.3964], ["S", "16e", 0.1369, 0.1369, 0.1369], ["S", "16e", 0.6298, 0.6298, 0.6298]], "relaxed_in": "OFR2", "starting_structure": "a measured one from the Crystallography Open Database"}, "notes_on_the_results": {"notes": ["Stiffness: no result. A strained cell's calculation didn't finish."]}, "run_times": {"this_calculation": ["The learned potential PET-OMat, finite-difference Hessian to precondition DFT's relaxation, 4 runs (26 atoms): 12 to 14 s each on 4 vCPUs (AMD EPYC), summing to 53 s.", "VASP, OFR2 relaxation in a fixed cell for the elastic constants, unfinished (26 atoms, 486 k-points, spin-polarised): 5.0 h on 32 vCPUs (Intel Xeon).", "Together these used 160 vCPU-hours."]}}